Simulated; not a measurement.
{"formula": "LaRuSi", "space_group": "P4/nmm", "property": "pair of antisites", "of": {"defect": "Ru and Si on each other's sites", "charge": 0}, "method": {"name": "r²SCAN supercell, relaxed in a fixed cell", "program": "dft", "known_error": "It wasn't checked against measurement; in our tests larger cells changed it by up to 0.52 eV, and may change it by more where the two atoms aren't neighbours or leave their sites."}, "notes": ["Two nearby atoms of unlike elements, from among La, Ru and Si, were exchanged in a supercell of 48 atoms that repeats every 11.1 Å, and all atoms were relaxed in the fixed cell."], "values": {"energy_to_exchange_two_nearby_atoms_eV": 3.68}, "structure": {"origin_choice": 2, "cell": {"a": 4.246, "c": 7.193}, "sites": [["La", "2c", 0.25, 0.25, 0.3132], ["Ru", "2a", 0.75, 0.25, 0], ["Si", "2c", 0.25, 0.25, 0.8374]], "relaxed_in": "r²SCAN", "starting_structure": "a measured one from the Crystallography Open Database"}, "ground_state": {"method": "r²SCAN", "program": "dft", "energy_above_hull_meV_per_atom": 0, "magnetic_order": "none"}, "notes_on_the_results": {"notes": ["The cheapest pair that stays exchanged is Ru–Si (2.42 Å), whose exchange takes 3.68 eV.", "The mean distance to the atoms that were nearest to each site goes from 2.42 to 2.46 Å with Si on Ru's site (1 Ru and 3 Si) and from 2.42 to 2.61 Å with Ru on Si's site (1 Si and 3 Ru, which end at 2.37 to 2.89 Å). Those atoms are each site's nearest before the swap, and needn't be so afterwards. The distances that shorten by 0.4 Å or more, to under 3.6 Å, are 2 La–Ru from 3.19 to 2.79 Å.", "The final run's finer k-points lowered the swap's energy by 0.09 eV, which is included. A learned potential (PET-OMat) gave DFT its first guesses, and found no other low minimum by pushing the atoms around this pair, leaving aside any in which it goes back. Also relaxed: La–Si (3.19 Å), 0.21 eV higher; La–Ru (5.26 Å) from a pushed guess, 1.48 eV higher; La–Ru (5.26 Å) from its first guess, 1.54 eV higher; La–Ru (5.38 Å), 2.18 eV higher. Part of that comparison is only on the relaxation's coarser k-points. La–Ru (3.10 Å) doesn't count, since on relaxing one of the two atoms goes back to its own site. A further pair was relaxed only with that potential, which puts La–Si (3.42 Å) higher, though it can misrank them."]}, "run_times": {"this_property": ["The learned potential PET-OMat, relaxations of a supercell with an antisite pair, 2 runs (48 atoms): 42 s (4 defect positions) and 42 s (2 defect positions) on 16 vCPUs (AMD EPYC).", "r²SCAN relaxation in a fixed cell, 10 runs (48 atoms, 16 k-points): from 37 s (4 steps) to 8.1 min (spin-polarised, 5 steps) on 16 vCPUs (AMD EPYC), summing to 25 min.", "r²SCAN single point, 15 runs (48 atoms): from 1.7 min (16 k-points, spin-polarised) to 34 min (144 k-points, spin-polarised) on 16 vCPUs (AMD EPYC), summing to 1.7 h.", "r²SCAN single point, 2 runs (6 atoms): 5 s (128 k-points) and 19 s (1,152 k-points) on 4 vCPUs (AMD EPYC).", "Together these used 34 vCPU-hours.", "Its runs, timed or not, include those on the perfect crystal."]}}